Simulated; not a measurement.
{"formula": "Ba3PuNb2O9", "space_group": "P-3m1", "property": "band gap", "method": {"name": "HSE06, without phonons or spin–orbit coupling", "program": "dft", "known_error": "In our tests HSE06 left no gap in two magnets that are measured to have one of about 1 eV or more."}, "notes": ["The calculation keeps the crystal's symmetry, so it could miss a gap that needs orbitals or charges to order, or atoms to pair.", "Spin–orbit coupling, which is left out, can open a gap in a partly filled 4d or 5d shell.", "The remaining notes are on the crystal's structure and ground state.", "A partly filled 5f shell has several states in r²SCAN, and a calculation can end in one that is up to 0.1 eV per atom above the lowest, with another gap and another ranking of the magnetic orders.", "r²SCAN puts the filled 5f levels of plutonium too high and the empty ones too low, which can close a gap.", "Without a U, r²SCAN can turn an insulating oxide or halide with moments into a metal.", "r²SCAN can give a metal moments that are too large, or that the real one lacks, and can choose the wrong order."], "caution": "The crystal's structure or ground state is in some doubt; see the notes after the results.", "values": {"band_gap_eV": 0.0}, "structure": {"cell": {"a": 5.932, "c": 7.439}, "sites": [["Ba", "1a", 0, 0, 0], ["Ba", "2d", "1/3", "2/3", 0.3186], ["Pu", "1b", 0, 0, 0.5], ["Nb", "2d", "1/3", "2/3", 0.8397], ["O", "3e", 0.5, 0, 0], ["O", "6i", 0.1747, 0.8253, 0.6893]], "relaxed_in": "r²SCAN", "starting_structure": "a calculated one from the Alexandria database"}, "ground_state": {"method": "r²SCAN", "program": "dft", "energy_above_hull_meV_per_atom": 17, "band_gap_eV": 0.0, "band_gap_with_spin_orbit_eV": 0.0, "magnetic_order": "antiferromagnetic"}, "notes_on_the_results": {"notes": ["The remaining notes are on the crystal's structure and ground state.", "The ground state's moments on plutonium are the spins alone, without the orbital moments that spin–orbit coupling brings. The real moments on plutonium, and their order, may be quite different, or they may vanish.", "Spin–orbit coupling takes the ground state's density of states at the Fermi level from 0.19 to 0.23 per eV per atom."]}, "run_times": {"this_property": ["HSE06 single point with band energies (30 atoms, 50 k-points, bands at 4 k-points, spin-polarised): 14 min on 32 vCPUs (Intel Xeon).", "PBEsol+U single point, 3 runs (30 atoms, 9 k-points, spin-polarised): 20 to 62 s each on 4 vCPUs (Intel Xeon), summing to 1.7 min.", "PBEsol+U search for the lowest filling of the orbitals (30 atoms, 9 k-points, spin-polarised, light settings): 15 min on 4 vCPUs (Intel Xeon).", "HSE06 single point with band energies, with its SCF unconverged, 2 runs (30 atoms, 50 k-points, bands at 4 k-points, spin-polarised): 8.4 to 12 min each on 32 vCPUs (Intel Xeon).", "Together these used 19 vCPU-hours."]}}